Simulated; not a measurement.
{"property": "formation energy and charge levels of a defect in a 2D semiconductor or insulator", "host": "monolayer MoSSe (Janus 2H)", "formula": "MoSSe", "defect": "an adatom of Se on the Se face", "symbol": "Se_ad", "series": ["Adatoms on the Se face, in monolayer MoSSe, with what is put in changing", "Monolayers with Se as an adatom, with the host changing"], "method": "Plane-wave PAW DFT in our DFT code, on a free-standing monolayer that repeats only in its plane, with no symmetry and no vibrations. r²SCAN+rVV10 made 72 rough relaxations in a cell of 48 sites at one k-point, from different sites, remade bonds, random moves and net spins, and from the lowest neutral shapes among 120 relaxations in the learned potential PET-MAD and in another. r²SCAN+rVV10 relaxed the lowest few at each charge in the main cell of 108 sites at Γ, and HSE06, which has no dispersion here, relaxed the lowest few of those, and each charge's shape at the next. r²SCAN+rVV10 also tried HSE06's lowest. rev-vdW-DF2 relaxed only r²SCAN+rVV10's lowest, or failing that HSE06's. Each of these three functionals has its own lattice, which is held. Forces were brought under 0.025 eV/Å. The charges from −2 to +2 were tried. The screened hybrid is a single point on HSE06's structure. It is r²SCAN with a share of exact exchange that follows the sheet's calculated screening, from 6% at short range to 100% at long range. Spin–orbit coupling is only in the values that name it, which are single points with any moment along the normal. Each listed charge's lowest state in the main cell was tested by our DFT code's search for lower electronic states. A charged cell is corrected to a lone defect by our own form of the dielectric-slab correction (after Komsa and others, Phys. Rev. X 4, 031044), with r²SCAN+rVV10's static polarisabilities and the far atoms' potentials.", "lab_check_and_known_error": "This kind missed its lab check for levels, sites and ionisation energies, and passed it for the type of doping. The levels were measured by tunnelling in Mo and W dichalcogenides on substrates, while these sheets are free, and are themselves uncertain by 0.1 to 0.35 eV. With spin–orbit shifts added, HSE06's one-electron levels missed 21 measured depths by 0.30 eV on average (14% of the gap, against a mark of 10%), mostly by being shallower, and ordered 87% of clearly different pairs rightly. Its charge transition levels missed 12 by 0.29 eV (15%), the screened hybrid's by 0.27 (14%), and both ordered only 55% rightly. HSE06 had the measured type of doping in 24 of 26 cases, and the site, shape or spin in 10 of 14, some of them measured on thicker crystals, and two hosts' ionisation energies missed by 3% on average. Before doubtful measurements were set aside those were 25 of 29, 10 of 15 and, for three hosts, 6%. No formation energy was checked against a measurement. In r²SCAN+rVV10, and mostly in Mo and W dichalcogenides, a cell about twice as large moved formation energies and levels by 0.02 eV on average (under 1% of the mean energy or gap), though a shallow carrier's can move by 0.2. In that functional VASP repeated 49 formation energies to 0.02 eV on average (0.7% of their mean size), and 99 levels to under 0.01 eV (0.3% of the gap). In 59 cases from across this kind, a search with three times the starts found an HSE06 state that was over 0.1 eV lower (4% of a typical gap) at 10 of 195 charges, by up to 0.85 eV, though at none in a Mo or W dichalcogenide.", "definitions": "A defect counts as named while its guests stay near their sites and no other atom leaves its own by most of a bond. Other defects of the same atoms, such as swaps, weren't searched in full. Charge transition levels are thermodynamic, between the lowest shapes and spins found at each charge, and include the weakly screened energy of charging a sheet in vacuum. Of the band gaps, only the screened hybrid's and G₀W₀'s have that energy too, so a level just beyond another method's edge (a negative depth) can be inside a free sheet's gap. The screened hybrid's depths can be a few tenths of an eV too large, as its gap is mostly wider than G₀W₀'s and lacks spin–orbit coupling. A substrate or a dielectric would narrow the gap, and make donors and acceptors shallower. A carrier spreads over the cell if its mean weight on the outer half of the atoms is over 60% of that on all. A charge that is only such a carrier isn't counted, and a method that doesn't hold a charge has no value for its levels. A defect that is positive at mid-gap acts as a donor, and one that is negative as an acceptor, while a neutral one may still be a deep trap. There two charges are given where a level lies within 0.1 eV, and a neutral defect's spread carrier counts as given up. The screening length is 2π times the in-plane polarisability. One-electron levels are Kohn–Sham eigenvalues above that method's valence band, aligned by the far atoms with no charge correction. They're among the ten bands on either side of the last filled one, less those that spread over the cell. Without spin or spin–orbit coupling each holds two electrons. HSE06's solid reservoirs have r²SCAN+rVV10's cells, which are scaled to its own minimum unless they hold layers, chains or molecules. In a limit that is rich in one of the host's elements, the monolayer sets the other's, and no further compound is considered. A method in which the monolayer is unstable against its elements has no such limits. Heights count from the bent sheet, and nearest atoms are in Å from the defect's middle, with z along the normal. Moments are Hirshfeld's. A small v is a vacancy.", "notes": ["Se_ad(-1) is counted, in r²SCAN+rVV10 and the runs that start from it, with another shape. There: One Se lies 2.36 Å beyond the sheet's outer plane of atoms, in line with a site of Se along the normal, with 1 Se at 2.33 Å.", "At the charge +2, r²SCAN+rVV10 didn't hold a further hole at the defect.", "At the charge +1, HSE06 didn't hold a further hole at the defect.", "In HSE06 the level to the charge -2 lies well inside the conduction band, and isn't listed.", "In the screened hybrid the charge -1 is stable over less than 0.15 eV, which is within the method's error."], "host_values": {"vacuum": "Energies count from the mean of the two faces' vacuum levels. In HSE06 that of the S face, at positive z, lies 0.78 eV above the Se face's.", "lattice_constants_Å": {"HSE06": [3.215], "r²SCAN+rVV10": [3.237], "rev-vdW-DF2": [3.236]}, "bonds_in_HSE06_Å": {"Mo–S": [2.4], "Mo–Se": [2.5]}, "band_gap_eV": {"HSE06": 2.1, "screened hybrid": 2.59, "r²SCAN+rVV10": 1.67, "rev-vdW-DF2": 1.61, "r²SCAN+rVV10 with spin–orbit coupling": 1.6, "G₀W₀ from r²SCAN, on HSE06's structure": 2.33}, "valence_band_from_the_vacuum_eV": {"HSE06": -6.07, "screened hybrid": -6.33, "r²SCAN+rVV10": -5.88, "rev-vdW-DF2": -5.86, "r²SCAN+rVV10 with spin–orbit coupling": -5.82}, "static_screening_length_in_r²SCAN+rVV10_Å": 46.3, "formation_energy_eV_per_formula_unit": {"HSE06": -2.58, "r²SCAN+rVV10": -2.38, "rev-vdW-DF2": -2.23}}, "formation_energy_when_neutral_eV": {"from solid Se (P3_121)": {"HSE06": 1.34, "r²SCAN+rVV10": 1.33, "rev-vdW-DF2": 1.34}}, "energy_released_as_the_free_neutral_atom_joins_the_sheet_eV": {"HSE06": 1.03, "r²SCAN+rVV10": 1.37, "rev-vdW-DF2": 1.48}, "charge_with_the_Fermi_level_at_mid_gap": {"HSE06": "0", "screened hybrid": "0", "r²SCAN+rVV10": "0", "rev-vdW-DF2": "0"}, "charges_stable_within_the_gap": {"HSE06": [0], "screened hybrid": [0, -1]}, "charge_transition_levels": [{"transition": "(0/-1)", "caution": "Some of these results are doubtful; see the notes after them.", "from_the_vacuum_eV": {"HSE06": -3.75, "screened hybrid": -3.83, "r²SCAN+rVV10": -3.91, "rev-vdW-DF2": -4.06, "r²SCAN+rVV10 with spin–orbit coupling": -3.91}, "above_the_valence_band_eV": {"HSE06": 2.32, "screened hybrid": 2.51, "r²SCAN+rVV10": 1.97, "rev-vdW-DF2": 1.8, "r²SCAN+rVV10 with spin–orbit coupling": 1.91}, "below_the_conduction_band_eV": {"HSE06": -0.21, "screened hybrid": 0.09, "r²SCAN+rVV10": -0.3, "rev-vdW-DF2": -0.19, "r²SCAN+rVV10 with spin–orbit coupling": -0.31}, "notes_on_the_results": {"caution": ["At the charge -1, r²SCAN+rVV10 has another shape or spin than HSE06, and rev-vdW-DF2 starts from that."]}}], "agreement_of_the_methods": "HSE06, r²SCAN+rVV10 and rev-vdW-DF2 agree on the sign of the formation energy from the elements, and span 0.01 eV, or 1% of the largest. HSE06, screened hybrid, r²SCAN+rVV10 and rev-vdW-DF2 agree on its charge at mid-gap. From the vacuum, the 4 functionals' (0/-1) levels span 0.31 eV, or 15% of HSE06's gap.", "states": [{"charge": 0, "method": "HSE06", "net_spin_μB": 0, "structure": "One Se lies 2.15 Å beyond the sheet's outer plane of atoms, in line with a site of Se along the normal, with 1 Se at 2.23 Å.", "Bader_charges_e": ["Se -0.24"], "one_electron_levels_in_the_gap_eV": {"HSE06": [], "r²SCAN+rVV10 with spin–orbit coupling": []}, "nearest_atoms": ["Se 0.00 0.00 -3.75", "Se 0.00 0.00 -1.51", "Se 1.61 2.79 -1.60", "Se 3.22 0.00 -1.60", "Se -1.62 2.79 -1.60", "Se -1.61 -2.79 -1.60", "Se -3.22 0.00 -1.60", "Se 1.61 -2.79 -1.60"]}, {"charge": -1, "method": "HSE06", "net_spin_μB": 1, "structure": "One Se lies 2.32 Å beyond the sheet's outer plane of atoms, leaning from its nearest atom, with 1 Se at 2.39 Å.", "largest_moments_μB": ["Se 0.39", "Mo 0.33", "Se 0.07"], "Bader_charges_e": ["Se -0.47"], "one_electron_levels_in_the_gap_eV": {"HSE06": ["0.25: up, filled, 82% on Se, 15% on Mo", "0.37: up, filled, 72% on Se, 22% on Mo, 5% on S", "1.31: up, filled, 55% on Se, 38% on Mo, 7% on S", "0.40: down, filled, 85% on Se, 12% on Mo", "0.59: down, filled, 74% on Se, 21% on Mo, 5% on S"], "r²SCAN+rVV10 with spin–orbit coupling": ["0.10: filled", "0.20: filled", "0.28: filled", "0.38: filled", "1.42: filled"]}, "charge_correction_eV": 0.89, "nearest_atoms": ["Se 0.00 0.00 -3.93", "Se 0.00 -0.82 -1.68", "Se -1.61 1.92 -1.62", "Se 1.61 1.92 -1.62", "Se -3.21 -0.87 -1.61", "Se 3.21 -0.87 -1.61"], "next_states_found": [{"higher_by_eV": {"HSE06": 0.01}, "net_spin_μB": 1, "structure": "One Se lies 2.37 Å beyond the sheet's outer plane of atoms, in line with a site of Se along the normal, with 1 Se at 2.33 Å."}]}], "run_times": ["r²SCAN+rVV10 single point in our DFT code (48 atoms): 18 s on 4 vCPUs (AMD EPYC).", "r²SCAN+rVV10 rough relaxations of the search, up to eight in turn, in our DFT code, 14 runs (49 atoms): 76 to 2,297 s each on 4 vCPUs (AMD EPYC, Intel Xeon).", "relaxations with a learned potential, and not DFT (49 atoms): 8 s on one shared H100.", "relaxations with the learned potential PET-MAD, and not DFT (49 atoms): 154 s on 16 vCPUs (AMD EPYC).", "r²SCAN+rVV10 single point in our DFT code, 5 runs (108 to 109 atoms): 32 to 110 s each on 16 vCPUs (AMD EPYC, Intel Xeon).", "r²SCAN+rVV10 relaxation in our DFT code, 6 runs (109 atoms): 59 to 267 s each on 16 vCPUs (AMD EPYC, Intel Xeon).", "HSE06 single point in our DFT code (108 atoms): 18 s on one H200.", "HSE06 relaxation in our DFT code, 2 runs (109 atoms): 128 to 366 s each on 16 vCPUs (AMD EPYC, Intel Xeon).", "HSE06 relaxation in our DFT code, 6 runs (109 atoms): 15 to 31 s each on one H100.", "HSE06 relaxation in our DFT code, 2 runs (109 atoms): 12 to 31 s each on one H200.", "HSE06 search for a lower electronic state in our DFT code, 2 runs (109 atoms): 32 to 43 s each on one H200.", "r²SCAN+rVV10 search for a lower electronic state in our DFT code, 3 runs (109 atoms): 312 to 544 s each on 16 vCPUs (AMD EPYC, Intel Xeon).", "screened hybrid single point in our DFT code (108 atoms): 24 s on one H200.", "screened hybrid single point with a search for a lower electronic state in our DFT code (109 atoms): 36 s on one H100.", "rev-vdW-DF2 single point in our DFT code (108 atoms): 30 s on 16 vCPUs (AMD EPYC).", "rev-vdW-DF2 relaxation with a search for a lower electronic state in our DFT code, 3 runs (109 atoms): 49 to 135 s each on 16 vCPUs (AMD EPYC).", "r²SCAN+rVV10 spin–orbit single point in our DFT code (108 atoms): 14 s on one H200.", "r²SCAN+rVV10 spin–orbit single point with a search for a lower electronic state in our DFT code, 2 runs (109 atoms): 16 to 36 s each on one H200.", "HSE06 search for a lower electronic state in our DFT code, 2 runs (109 atoms): 776 to 856 s each on 32 vCPUs (AMD EPYC).", "screened hybrid single point with a search for a lower electronic state in our DFT code, 2 runs (109 atoms): 1,240 to 2,467 s each on 32 vCPUs (AMD EPYC, Intel Xeon).", "r²SCAN+rVV10 spin–orbit single point with a search for a lower electronic state in our DFT code (109 atoms): 308 s on 32 vCPUs (Intel Xeon)."]}